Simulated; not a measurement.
{"formula": "Li3V(HPO4)(PO4)(OH)", "space_group": "C2/m", "property": "electric field gradients and quadrupole couplings", "method": {"name": "r²SCAN+U (U = 1 eV on V)", "program": "dft", "known_error": "In our tests on 74 crystals, none a known magnet or with a U, 83 quadrupole couplings lay typically 10% from the measured ones, but small ones can be far off, and in four salts with nearly degenerate d orbitals Fe's Mössbauer splittings were mostly 1.6 to 3 times too large."}, "notes": ["The gradients are for atoms at rest. Vzz is the tensor's principal value of largest size. A coupling is the size of eQVzz/h, for the isotope's tabulated quadrupole moment Q (Stone, IAEA, INDC(NDS)-0833, 2021). A site's number counts its element's sites in the structure's order.", "The gradients are those of the magnetic state, whose order, uneven filling of the orbitals or slight distortion can give a site a gradient or an asymmetry that the structure's symmetry forbids. Where it makes a site's atoms differ, the largest is given. An NQR line leaves out the hyperfine field of that order, which would split it.", "Our tests had no ²H. Where water or a CH₃, NH₃ or NH₄ group turns, a measured coupling is an average, and can be far smaller.", "The remaining notes are on the crystal's structure and ground state.", "In our tests on oxides, the gap in r²SCAN with a U missed measured ones by 0.5 eV on average, and was about as often too wide as too narrow.", "r²SCAN+U can choose the wrong magnetic order, or give one to a crystal that really has none."], "caution": "Some of these results are doubtful; see the notes after them.", "values": {"sites": {"Li1": {"Vzz_1e21_V_per_m2": 0.32, "asymmetry": 0.2, "isotope": "7Li", "quadrupole_coupling_size_MHz": 0.309, "highest_NQR_line_MHz": 0.155}, "Li2": {"Vzz_1e21_V_per_m2": -0.142, "asymmetry": 0.31, "isotope": "7Li", "quadrupole_coupling_size_MHz": 0.137, "highest_NQR_line_MHz": 0.07}, "Li3": {"Vzz_1e21_V_per_m2": -0.21, "asymmetry": 0.91, "isotope": "7Li", "quadrupole_coupling_size_MHz": 0.207, "highest_NQR_line_MHz": 0.117}, "V": {"Vzz_1e21_V_per_m2": 7.76, "asymmetry": 0.52, "Vzz_axis": "at 53° to its shortest bond (to O)", "isotope": "51V", "quadrupole_coupling_size_MHz": 9.75, "highest_NQR_line_MHz": 2.03}, "H1": {"Vzz_1e21_V_per_m2": 1.89, "asymmetry": 0.2, "isotope": "2H", "quadrupole_coupling_size_MHz": 0.131, "highest_NQR_line_MHz": 0.105}, "H2": {"Vzz_1e21_V_per_m2": 3.94, "asymmetry": 0.04, "isotope": "2H", "quadrupole_coupling_size_MHz": 0.273, "highest_NQR_line_MHz": 0.207}, "P1": {"Vzz_1e21_V_per_m2": 3.08, "asymmetry": 0.37}, "P2": {"Vzz_1e21_V_per_m2": -2.87, "asymmetry": 0.73}, "O1": {"Vzz_1e21_V_per_m2": 8.07, "asymmetry": 0.55, "isotope": "17O", "quadrupole_coupling_size_MHz": 4.99, "highest_NQR_line_MHz": 1.42}, "O2": {"Vzz_1e21_V_per_m2": 11.3, "asymmetry": 0.85, "isotope": "17O", "quadrupole_coupling_size_MHz": 6.97, "highest_NQR_line_MHz": 1.89}, "O3": {"Vzz_1e21_V_per_m2": 10.8, "asymmetry": 0.39, "isotope": "17O", "quadrupole_coupling_size_MHz": 6.69, "highest_NQR_line_MHz": 1.95}, "O4": {"Vzz_1e21_V_per_m2": 8.78, "asymmetry": 0.17, "isotope": "17O", "quadrupole_coupling_size_MHz": 5.43, "highest_NQR_line_MHz": 1.62}, "O5": {"Vzz_1e21_V_per_m2": 7.97, "asymmetry": 0.12, "isotope": "17O", "quadrupole_coupling_size_MHz": 4.93, "highest_NQR_line_MHz": 1.48}, "O6": {"Vzz_1e21_V_per_m2": 8.5, "asymmetry": 0.24, "isotope": "17O", "quadrupole_coupling_size_MHz": 5.26, "highest_NQR_line_MHz": 1.56}, "O7": {"Vzz_1e21_V_per_m2": 8.68, "asymmetry": 0.37, "isotope": "17O", "quadrupole_coupling_size_MHz": 5.37, "highest_NQR_line_MHz": 1.57}}}, "structure": {"cell": {"a": 14.339, "b": 7.128, "c": 6.667, "beta": 94.2}, "sites": [["Li", "4e", 0.25, 0.25, 0], ["Li", "4h", 0, 0.2313, 0.5], ["Li", "4i", 0.3776, 0, 0.8001], ["V", "4f", 0.25, 0.25, 0.5], ["H", "4i", 0.0518, 0, 0.8616], ["H", "4i", 0.1926, 0, 0.7269], ["P", "4i", 0.1224, 0, 0.1869], ["P", "4i", 0.3949, 0, 0.2657], ["O", "4i", 0.0292, 0, 0.2823], ["O", "4i", 0.114, 0, 0.95], ["O", "4i", 0.2402, 0, 0.6307], ["O", "4i", 0.3365, 0, 0.0633], ["O", "4i", 0.4997, 0, 0.2566], ["O", "8j", 0.1303, 0.322, 0.6108], ["O", "8j", 0.1786, 0.1786, 0.2393]], "relaxed_in": "r²SCAN+U (U = 1 eV on V)", "starting_structure": "a calculated one from the Materials Project"}, "ground_state": {"method": "r²SCAN+U", "program": "dft", "energy_above_hull_meV_per_atom": 35, "magnetic_order": "ferromagnetic", "kind_of_order_is_decided_in_this_method": false}, "notes_on_the_results": {"notes": ["By Löwdin's projections, V's d orbitals hold 3.21 electrons, and dxy + dx²−y² − (dxz + dyz)/2 − dz² is +0.55, with z along the axis of Vzz. These counts move charge from anions to cations, so they compare only between sites with like neighbours, and to about 0.03 electron. A positive imbalance makes Vzz more positive, but uneven p orbitals, which aren't counted, often outweigh it.", "Where the asymmetry is near 1, Vzz's sign and axis say little.", "The remaining notes are on the crystal's structure and ground state.", "The magnetic order is undecided, since the lowest states are too close to rank with confidence.", "The electrons with a U may settle in several states, and this is the lowest that a search found in this cell."]}, "run_times": {"this_property": ["r²SCAN+U single point with electric field gradients (34 atoms, 192 k-points, spin-polarised): 66 s on 16 vCPUs (Intel Xeon).", "r²SCAN+U single point (34 atoms, 192 k-points, spin-polarised): 88 s on 16 vCPUs (Intel Xeon).", "Together these used 41 vCPU-minutes."]}}